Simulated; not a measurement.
{"formula": "Ga2AlCrS6", "space_group": "C2/c", "property": "magnetic ordering temperature, exchange couplings and magnons", "method": {"name": "r²SCAN fit to collinear orders' energies, with a classical Monte Carlo", "program": "The DFT code and UppASD 6.0.2", "known_error": "On insulators in our tests, it came within a quarter of the measured ordering temperature for 8 of 17, and was mostly too high."}, "notes": ["The couplings are from the energies of collinear orders, with the relaxed crystal held. 10 runs were made, in cells of up to 40 atoms. The k-meshes have 16 to 30 points.", "The magnons are from linear spin-wave theory without anisotropy.", "The Curie–Weiss temperature is much rougher than an ordering temperature, and can have the wrong sign where couplings compete.", "A coupling's neighbours are the number of such pairs that an atom of its first site has, on average.", "With the same couplings, quantum spins S would have mean-field and Curie–Weiss temperatures (S + 1)/S times as large as these classical ones.", "For Cr, Mn, Fe and Ni, r²SCAN's couplings are about 1.2 to 2.2 times too strong (judging by Alaei et al., arXiv:2504.15764). Classical spins order too low, which partly hides that in the temperature.", "The remaining notes are on the crystal's structure and ground state.", "r²SCAN can choose the wrong magnetic order, or give one to a crystal that really has none."], "caution": "Some of these results are doubtful; see the notes after them.", "values": {"neel_temperature_K": 20, "mean_field_temperature_K": 52, "curie_weiss_temperature_K": 39, "model_keeps_the_order": true, "magnon_bandwidth_meV": 19, "fastest_magnon_speed_km_per_s": 1.2, "slowest_magnon_speed_km_per_s": 0.85, "mean_spins_with_what_they_induce_μB": {"Cr": 3.0}, "chief_couplings": [{"pair": "Cr–Cr", "distance_Å": 3.63, "neighbours": 2, "spins": "parallel", "J_meV": 6.74}, {"pair": "Cr–Cr", "distance_Å": 6.2, "neighbours": 2, "spins": "parallel", "J_meV": -0.88}, {"pair": "Cr–Cr", "distance_Å": 6.97, "neighbours": 2, "spins": "opposed", "J_meV": -0.85}]}, "structure": {"cell": {"a": 11.611, "b": 10.672, "c": 6.2, "beta": 100.48}, "sites": [["Ga", "8f", 0.1836, 0.0939, 0.3001], ["Al", "4e", 0, 0.7604, 0.25], ["Cr", "4e", 0, 0.4113, 0.25], ["S", "8f", 0.1099, 0.413, 0.6221], ["S", "8f", 0.1199, 0.2649, 0.1018], ["S", "8f", 0.1282, 0.0893, 0.63]], "relaxed_in": "r²SCAN", "starting_structure": "a calculated one from the Alexandria database"}, "ground_state": {"method": "r²SCAN", "program": "dft", "energy_above_hull_meV_per_atom": 40, "magnetic_order": "antiferromagnetic"}, "notes_on_the_results": {"notes": ["They are fitted to E = −Σ J e·e over pairs of unit vectors, so a positive J favours parallel spins. There are 3 couplings, out to 7.0 Å, which take in those of longer bonds. The fit misses the energies by 0.30 meV per spin, where those energies span 15 meV per spin. So large a misfit could hide weak couplings that matter, so the results are rough.", "All of one atom's couplings add up to: Cr +13.4 meV. In such a sum each counts as positive where it favours this order. In the model, parallel spins lie 1.7 meV per spin above this order, with the structure held.", "In the model this order is stable against every small turn, so no spiral, canting or other order lies lower.", "The remaining notes are on the crystal's structure and ground state.", "Without a U, the gap in r²SCAN of a compound with moments on an open d shell can be several times too narrow."]}, "run_times": {"this_property": ["r²SCAN single point, 8 runs (40 atoms, spin-polarised): from 11 s (16 k-points) to 21 s (18 k-points) on 16 vCPUs (AMD EPYC), summing to 2.0 min.", "r²SCAN single point, 2 runs (20 atoms, 30 k-points, spin-polarised): 19 to 32 s each on 4 vCPUs (AMD EPYC).", "UppASD, classical Heisenberg Monte Carlo temperature scan with the model's ground state and spin waves (4 spins and 12 couplings per cell, supercells of some thousands of spins): 19 s on 16 vCPUs (Intel Xeon).", "Together these used 40 vCPU-minutes."]}}